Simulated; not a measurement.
{"material": "amorphous Ge₃₂Se₂₅Te₂₄S₁₉", "family": "infrared chalcogenide glasses", "design": {"base": "Ge", "second": "Te", "second_percent": 24, "third": "Se", "third_percent": 25, "fourth": "S", "fourth_percent": 19}, "nominal_atomic_percent": {"Ge": 32.0, "S": 19.0, "Se": 25.0, "Te": 24.0}, "method": "One cell of this glass, which learned potentials quenched from the melt and DFT then relaxed. One cell's values scatter about the glass's. The melts were cooled under a load, which was chosen to bring six trial glasses near their measured densities. So fast a quench leaves more disorder than a real glass has, and the composition may really crystallise or unmix. VASP then calculated the cells in r²SCAN+rVV10 at one k-point, without spin. A learned potential proposes how the ions follow a strain or a field, and directions in which it slides are pinned. That can leave one cell's modulus a fifth too high. The moduli are Voigt's averages, an upper bound. Neighbours are counted within 0.4 Å of the sum of their covalent radii but not across four-membered rings, and their means are over the atoms. The mean bond length averages each kind of bond's median. The formation energy is from the elements' crystals and molecules, with no correction. The electrons' responses are plain r²SCAN's. The spectrum is of independent electrons on a finer mesh, with the empty bands raised by HSE06's shift. Tauc's line is fitted where α is 100,000 to 400,000 per cm. The index is at 1550 nm, from that spectrum alone. The index leaves out the defects' absorption, below the Tauc gap or under 0.25 eV in r²SCAN. A nearly gapless cell's index can be a fifth from the others'.", "check_against_measurements": {"summary": "Against measurements on chalcogenide films and glasses, this method's mean error, and its root-mean-square error in a change, were: density 3% low and 4% (32 cases, and 1 with no value); Young's modulus 14% low and 20% (32 cases); index 7% high and 11% (18 cases); dielectric constant κ 4% high and 24% (8 cases, and 2 with no value); Tauc gap 22% low and 29% (27 cases). Over amorphous materials of all sorts, they were 1% high and 2% for 50 bond lengths, and 1% high and 13% for 53 coordination numbers. Between like materials the Tauc gap did no better than predicting no change. There were too few cases to judge dielectric constant κ. No formation energy or thermal conductivity was compared.", "properties": {"density": {"bar": "met", "least_change_taken_as_resolved": "10%"}, "Young's modulus": {"bar": "missed, with an error in a change of 20%, against a bar of 13% and 44% for predicting no change", "least_change_taken_as_resolved": "22%"}, "refractive index": {"bar": "missed, with an error in a change of 11%, against a bar of 3.5% and 22% for predicting no change", "least_change_taken_as_resolved": "13%"}, "mean bond length": {"bar": "missed, with an error in a change of 2.7% among films, against a bar of 2% and 22% for predicting no change", "least_change_taken_as_resolved": "4%"}, "mean coordination number": {"bar": "missed, with an error in a change of 13% (15% among films), against a bar of 10% and 69% for predicting no change", "least_change_taken_as_resolved": "17%"}}, "failed": {"Tauc gap, between like materials": "an error in a change of 29%, against a bar of 9% and 24% for predicting no change"}}, "atoms_in_the_cell": {"Ge": 32, "S": 19, "Se": 25, "Te": 24}, "density_g_per_cm3": 4.338, "youngs_modulus_gpa": 19.009, "mean_coordination": 2.68, "mean_bond_length_angstrom": 2.44, "formation_energy_ev_per_atom": -0.128, "static_dielectric_constant": 12.278, "refractive_index": 2.982, "tauc_gap_ev": 0.901, "bulk_modulus_gpa": 12.99, "shear_modulus_gpa": 7.567, "electronic_dielectric_constant": 8.235, "hse06_gap_between_levels_at_gamma_ev": 0.946, "failures": [], "structure_from_the_learned_potential": {"cubic_cell_side_angstrom": 14.415, "positions_angstrom": {"Ge": [[10.12, 7.226, 8.953], [11.465, 8.443, 12.319], [7.422, 12.692, 0.504], [4.477, 3.147, 10.886], [0.237, 8.978, 3.834], [3.988, 11.97, 13.978], [8.107, 2.807, 11.556], [0.453, 12.18, 9.253], [8.022, 13.299, 6.284], [9.997, 1.541, 4.794], [11.02, 7.319, 0.219], [1.429, 4.84, 12.373], [9.672, 9.964, 6.826], [7.354, 4.249, 0.125], [7.892, 7.596, 1.529], [3.579, 3.049, 7.089], [13.163, 2.651, 12.349], [0.702, 6.54, 4.34], [12.757, 14.222, 11.069], [7.364, 4.895, 8.815], [9.46, 10.503, 13.592], [1.325, 12.847, 3.236], [3.264, 11.328, 7.796], [5.629, 10.015, 2.052], [9.065, 1.606, 8.3], [0.055, 6.833, 1.061], [2.547, 2.374, 3.101], [3.515, 0.059, 9.068], [12.944, 5.763, 10.626], [4.613, 0.57, 1.37], [14.243, 11.46, 5.885], [6.749, 10.176, 6.824]], "S": [[7.815, 3.255, 7.412], [0.213, 12.967, 11.32], [0.703, 3.029, 13.414], [11.729, 10.496, 13.058], [14.225, 13.469, 4.825], [11.247, 8.589, 7.574], [9.528, 12.712, 14.239], [0.639, 5.04, 10.275], [13.4, 1.85, 10.269], [8.934, 6.174, 0.107], [9.792, 1.998, 10.364], [12.416, 6.005, 1.412], [6.125, 12.114, 5.922], [3.338, 14.108, 14.128], [1.545, 10.283, 9.033], [6.148, 1.72, 11.293], [3.793, 11.177, 1.633], [8.232, 10.504, 8.475], [8.167, 6.747, 7.878]], "Se": [[13.215, 8.111, 10.79], [0.274, 9.161, 1.458], [3.828, 4.792, 12.503], [7.418, 11.492, 2.557], [1.488, 5.497, 2.359], [6.253, 8.632, 0.209], [7.784, 5.1, 11.119], [11.025, 1.48, 6.961], [6.178, 11.861, 13.067], [9.017, 2.684, 13.7], [12.808, 11.983, 8.09], [4.118, 2.861, 1.187], [1.594, 13.747, 7.841], [0.929, 6.96, 13.305], [11.916, 4.679, 12.461], [1.872, 10.37, 4.832], [6.917, 0.535, 0.866], [4.846, 1.101, 7.383], [11.47, 5.269, 8.821], [8.113, 8.972, 5.33], [7.732, 0.745, 4.835], [7.807, 14.034, 8.529], [9.448, 8.194, 11.05], [2.661, 1.688, 10.621], [12.673, 9.926, 4.651]], "Te": [[4.105, 4.211, 4.802], [10.324, 12.206, 5.662], [11.173, 0.038, 3.019], [4.001, 0.173, 3.858], [13.988, 12.46, 1.071], [2.726, 6.364, 5.968], [11.977, 0.629, 13.39], [10.972, 12.943, 9.822], [7.53, 3.536, 2.719], [4.782, 8.813, 7.862], [13.065, 5.341, 5.373], [5.855, 8.875, 10.451], [14.247, 2.867, 5.251], [6.529, 6.284, 3.4], [4.625, 4.884, 8.813], [0.54, 0.586, 1.406], [4.824, 8.617, 4.021], [12.718, 2.172, 2.212], [2.305, 10.718, 12.447], [10.016, 9.198, 1.793], [3.639, 8.361, 11.948], [10.051, 3.978, 3.829], [1.079, 2.922, 7.719], [4.769, 12.416, 9.837]]}}, "structure_relaxed_by_dft": {"cubic_cell_side_angstrom": 14.504, "positions_angstrom": {"Ge": [[10.188, 7.275, 9.02], [11.488, 8.482, 12.391], [7.421, 12.806, 0.481], [4.488, 3.186, 10.95], [0.292, 9.065, 3.848], [3.964, 12.043, 14.159], [8.168, 2.808, 11.661], [0.516, 12.262, 9.209], [8.072, 13.373, 6.355], [10.079, 1.521, 4.879], [11.042, 7.346, 0.194], [1.394, 4.85, 12.421], [9.766, 10.036, 6.889], [7.472, 4.227, 0.176], [7.901, 7.638, 1.531], [3.617, 3.077, 7.165], [13.223, 2.654, 12.34], [0.676, 6.658, 4.377], [12.882, 14.319, 11.043], [7.474, 4.911, 8.905], [9.441, 10.556, 13.655], [1.347, 12.912, 3.173], [3.325, 11.378, 7.768], [5.679, 10.089, 2.079], [9.128, 1.578, 8.384], [0.023, 6.85, 1.054], [2.525, 2.271, 3.243], [3.593, 0.038, 9.061], [13.009, 5.78, 10.717], [4.602, 0.567, 1.429], [14.371, 11.559, 5.898], [6.826, 10.236, 6.852]], "S": [[7.882, 3.253, 7.501], [0.301, 13.145, 11.258], [0.682, 3.005, 13.417], [11.735, 10.532, 13.143], [14.328, 13.533, 4.783], [11.338, 8.641, 7.648], [9.515, 12.784, 14.253], [0.604, 5.057, 10.314], [13.443, 1.893, 10.243], [8.937, 6.235, 0.056], [9.824, 1.915, 10.476], [12.444, 6.049, 1.388], [6.189, 12.18, 5.942], [3.306, 14.184, 14.295], [1.627, 10.358, 9.071], [6.16, 1.776, 11.45], [3.828, 11.267, 1.742], [8.307, 10.57, 8.524], [8.239, 6.775, 7.947]], "Se": [[13.282, 8.124, 10.932], [0.298, 9.176, 1.452], [3.788, 4.813, 12.565], [7.469, 11.586, 2.535], [1.349, 5.472, 2.429], [6.227, 8.676, 0.228], [7.895, 5.11, 11.204], [11.107, 1.482, 7.058], [6.132, 11.926, 13.203], [9.147, 2.698, 13.792], [12.956, 12.074, 8.065], [3.955, 2.827, 1.255], [1.691, 13.827, 7.784], [1.014, 6.962, 13.429], [11.986, 4.692, 12.544], [1.93, 10.435, 4.867], [6.899, 0.567, 0.856], [4.93, 1.143, 7.408], [11.507, 5.289, 8.926], [8.225, 9.03, 5.367], [7.798, 0.755, 4.908], [7.817, 14.132, 8.595], [9.478, 8.227, 11.123], [2.698, 1.702, 10.585], [12.809, 9.979, 4.674]], "Te": [[4.111, 4.206, 4.849], [10.389, 12.291, 5.731], [11.13, 0.043, 3.007], [4.151, 0.198, 3.96], [14.058, 12.492, 0.989], [2.757, 6.397, 5.945], [12.11, 0.614, 13.399], [11.103, 12.994, 9.859], [7.646, 3.567, 2.811], [4.875, 8.848, 7.889], [13.112, 5.652, 5.553], [5.887, 9.004, 10.534], [14.244, 3.132, 5.319], [6.582, 6.328, 3.438], [4.741, 4.922, 8.891], [0.511, 0.528, 1.366], [4.908, 8.708, 4.084], [12.754, 2.087, 2.16], [2.296, 10.841, 12.584], [10.022, 9.256, 1.755], [3.686, 8.541, 12.079], [10.135, 3.977, 3.935], [1.063, 2.874, 7.695], [4.809, 12.469, 9.857]]}}, "run_times": ["melt and quench on a learned NEP in LAMMPS, and an anneal on PET-MAD-S 1.6, 6 runs (100 atoms): 1,050 to 1,089 s each on 4 vCPUs (AMD EPYC).", "r²SCAN+rVV10 relaxation in VASP, 6 runs (100 atoms): 849 to 1,604 s each on 16 vCPUs (AMD EPYC, Intel Xeon).", "r²SCAN response to a field in VASP, 4 runs (100 atoms): 1,601 to 2,598 s each on 16 vCPUs (AMD EPYC, Intel Xeon).", "r²SCAN+rVV10 force constants in VASP, 4 runs (100 atoms): 528 to 1,010 s each on 16 vCPUs (AMD EPYC, Intel Xeon).", "r²SCAN+rVV10 elastic constants in VASP, 6 runs (100 atoms): 808 to 1,533 s each on 16 vCPUs (AMD EPYC, Intel Xeon).", "HSE06 levels in VASP, 4 runs (100 atoms): 151 to 226 s each on 16 vCPUs (AMD EPYC, Intel Xeon).", "r²SCAN optical spectrum in VASP, 4 runs (100 atoms): 519 to 759 s each on 16 vCPUs (AMD EPYC, Intel Xeon)."]}